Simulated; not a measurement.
{"formula": "SrSbO2Br", "space_group": "Cmcm", "property": "Bader charges", "method": {"name": "r²SCAN, with Bader's analysis of the density", "program": "our DFT code", "known_error": "In our tests on over 100 crystals, our DFT code's and VASP's mean charges of an element differed by 0.01 e in the median, and by about 0.3 e at most, in perchlorates, where our DFT code's match a calculation with all the electrons."}, "notes": ["A Bader charge is not an oxidation state: in a salt it's usually smaller, and in an alloy it also counts how the atoms share the space.", "Our own script averages the atoms' charges, and gives any maximum of the density on a bond between two like atoms of a non-metal or metalloid to those atoms.", "The values leave out spin–orbit coupling.", "The remaining notes are on the crystal's structure and ground state.", "The gap in r²SCAN is typically 20 to 30% too narrow, by our tests."], "structure": {"cell": {"a": 5.738, "b": 12.712, "c": 5.512}, "sites": [["Sr", "4c", 0, 0.113, 0.25], ["Sb", "4c", 0, 0.4279, 0.25], ["O", "8e", 0.2769, 0, 0], ["Br", "4c", 0, 0.7559, 0.25]], "relaxed_in": "r²SCAN", "starting_structure": "a calculated one, made by putting other elements into a structure from the Materials Project or the Crystallography Open Database and relaxing it with the learned potential PET-OMat"}, "values": {"mean_charges_e": {"Sr": 1.63, "Sb": 1.87, "O": -1.35, "Br": -0.8}, "mean_basin_volumes_Å3": {"Sr": 17.9, "Sb": 19.3, "O": 14.4, "Br": 34.6}}, "ground_state": {"method": "r²SCAN", "program": "our DFT code", "energy_above_hull_meV_per_atom": 0, "magnetic_order": "none"}, "run_times": {"this_property": ["Our DFT code, r²SCAN single point with Bader charges (10 atoms, 200 k-points): 18 s on 4 vCPUs (Intel Xeon)."]}}